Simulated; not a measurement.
{"material": "amorphous Si₀.₈Al₀.₂N₁.₂₇ on GaN", "family": "amorphous insulators on GaN and silicon carbide", "design": {"channel": "GaN", "host": "Si", "guest": "Al", "share": 0.2, "nitrogen": 1}, "what": "one cell of amorphous Si₀.₈Al₀.₂N₁.₂₇", "formula": "Al12N76Si48", "method": "Quenched from the melt with the learned potential PET-MAD, which also gave the vibrations, and relaxed with its cell in r²SCAN (our DFT code). The gap with vibrations is from one snapshot, so its difference from the gap at rest is noisy. A gap is at Γ. It passes over one filled level for every 20 anions, and up to as many empty ones that are spread over fewer than ten atoms. The optical permittivity is from r²SCAN in VASP.", "check_against_measurements": {"summary": "Barriers for holes were compared with 18 photoemission values from three groups, mostly of simple oxides on GaN. A change of insulator within one group's values was 0.63 eV off, against 1.03 eV for predicting no change, but among the metal oxides alone it was hardly better than predicting no change. Barriers for electrons failed the same check (1.6 eV off, no better than no change), and oxynitrides, the interface's own dipole and the other properties are unchecked.", "properties": {"barrier for holes": {"bar": "missed, with an error in a change of 0.63 eV, where 0.5 was allowed and predicting no change gives 1.03", "least_change_taken_as_resolved": "0.65 eV"}}, "failed": {"barrier for electrons": "an error in a change of 1.63 eV, against a bar of 0.50 and 1.60 for predicting no change"}}, "known_limit": "Against 12 measured cases on GaN and SiC, ten of this method's conduction edges were within about 0.8 eV, as often high as low. MgO's was about 3 eV too low, and that of an oxide of Al and Ti 1.5 eV too high. So a change in the barrier for electrons between insulators was no better than predicting none.", "caveats": ["By our own rule, a cell is partly crystallised if its cations' strongest Bragg peak is over half a perfect crystal's. Glassy ones have 0.15 to 0.4 of it, and some lie between.", "The hybrid's gaps of these glasses can miss those of real films by about 2 eV either way. Silica's is 9.9 eV against a measured 8.9 (Afanas'ev and Stesmans, 2000), and MgO's barriers on GaN are 2.3 eV for holes and 0.1 for electrons, against a measured 1.2 and 2.8 (Supardan and colleagues, 2019)."], "quench_ps": 13.8, "partly_crystallised": false, "density_g_cm3": 2.735, "optical_permittivity_zz": 3.8, "gap_ev": {"r2scan": 3.227, "hse06": 4.113, "dielectric_dependent_pbe0": 4.972, "dielectric_dependent_pbe0_with_vibrations": 4.983}, "cations": {"Al": {"anions_around": 4.083, "median_bond_angstrom": 1.878}, "Si": {"anions_around": 3.854, "median_bond_angstrom": 1.731}}, "largest_force_left_ev_angstrom": 0.054, "structure_from_learned_potential": {"lattice_angstrom": [[11.856, 0.0, 0.0], [0.0, 11.856, 0.0], [0.0, 0.0, 11.856]], "sites_fractional": [["N", 0.252, 0.5651, 0.8764], ["N", 0.7801, 0.4014, 0.2804], ["Si", 0.6759, 0.6334, 0.3364], ["N", 0.3107, 0.2392, 0.4545], ["N", 0.0597, 0.4286, 0.9129], ["Si", 0.7377, 0.5539, 0.5638], ["N", 0.383, 0.4968, 0.5457], ["Si", 0.4477, 0.9757, 0.0315], ["Si", 0.5748, 0.1707, 0.9322], ["N", 0.9459, 0.7993, 0.6258], ["N", 0.1131, 0.9526, 0.9398], ["Si", 0.1505, 0.1119, 0.721], ["Al", 0.7927, 0.2416, 0.2772], ["Si", 0.0081, 0.6498, 0.1305], ["N", 0.7443, 0.209, 0.1377], ["N", 0.685, 0.1982, 0.3921], ["Si", 0.532, 0.5805, 0.7218], ["Si", 0.5138, 0.5092, 0.4809], ["N", 0.3325, 0.7357, 0.9934], ["Si", 0.42, 0.3066, 0.3823], ["N", 0.7384, 0.6196, 0.2073], ["N", 0.7955, 0.3988, 0.796], ["Si", 0.784, 0.4899, 0.1659], ["N", 0.5695, 0.0463, 0.0093], ["Si", 0.8205, 0.2714, 0.8548], ["N", 0.1749, 0.41, 0.5182], ["N", 0.229, 0.763, 0.585], ["N", 0.8983, 0.0093, 0.5809], ["N", 0.6762, 0.0451, 0.6723], ["Si", 0.6258, 0.9626, 0.1316], ["N", 0.0691, 0.206, 0.8019], ["N", 0.7617, 0.4054, 0.5137], ["N", 0.5333, 0.0179, 0.4696], ["Al", 0.2063, 0.0811, 0.9442], ["N", 0.861, 0.2043, 0.7203], ["N", 0.2971, 0.0119, 0.4297], ["Al", 0.1797, 0.9178, 0.391], ["Si", 0.3758, 0.1812, 0.7407], ["Si", 0.2759, 0.4868, 0.4484], ["Si", 0.8343, 0.4608, 0.397], ["N", 0.9175, 0.2737, 0.9676], ["Si", 0.7138, 0.8846, 0.3447], ["N", 0.8201, 0.5949, 0.6735], ["Si", 0.653, 0.302, 0.4894], ["Al", 0.5932, 0.5504, 0.9834], ["N", 0.3288, 0.3209, 0.1199], ["Si", 0.1394, 0.6905, 0.4918], ["Al", 0.9192, 0.4572, 0.9814], ["Si", 0.3834, 0.7665, 0.5952], ["N", 0.4322, 0.6852, 0.7144], ["Si", 0.0378, 0.4572, 0.5263], ["N", 0.0734, 0.9676, 0.2878], ["Si", 0.7697, 0.5399, 0.8063], ["Si", 0.8696, 0.868, 0.0754], ["Al", 0.3271, 0.6958, 0.8282], ["N", 0.6265, 0.5693, 0.8282], ["Al", 0.8024, 0.3385, 0.6513], ["N", 0.7081, 0.8752, 0.4932], ["N", 0.0552, 0.648, 0.995], ["N", 0.5642, 0.6772, 0.068], ["Si", 0.3952, 0.4355, 0.6765], ["N", 0.9567, 0.7862, 0.1643], ["N", 0.7039, 0.4407, 0.0531], ["N", 0.0252, 0.6462, 0.7902], ["N", 0.3675, 0.9109, 0.6354], ["N", 0.9032, 0.0071, 0.0406], ["Si", 0.4332, 0.3628, 0.0382], ["Si", 0.0603, 0.2846, 0.9247], ["Si", 0.9887, 0.8442, 0.2979], ["Al", 0.8813, 0.1557, 0.0861], ["N", 0.8586, 0.8688, 0.3526], ["N", 0.538, 0.2738, 0.0288], ["Si", 0.5778, 0.1043, 0.3542], ["Si", 0.1954, 0.2574, 0.1419], ["N", 0.6258, 0.7706, 0.299], ["N", 0.2694, 0.1103, 0.7989], ["N", 0.0423, 0.6007, 0.5587], ["N", 0.5347, 0.3687, 0.4426], ["N", 0.2445, 0.8196, 0.8084], ["Si", 0.4021, 0.0126, 0.5385], ["Si", 0.0597, 0.103, 0.2593], ["N", 0.5977, 0.5541, 0.5933], ["N", 0.0856, 0.7955, 0.4037], ["N", 0.9042, 0.8195, 0.9415], ["N", 0.7286, 0.8576, 0.1125], ["Si", 0.968, 0.9509, 0.9208], ["Si", 0.6379, 0.974, 0.5542], ["Al", 0.4346, 0.7526, 0.1156], ["Si", 0.307, 0.1344, 0.353], ["N", 0.9167, 0.9904, 0.7906], ["N", 0.3735, 0.7394, 0.2584], ["N", 0.2284, 0.6113, 0.4115], ["Si", 0.2762, 0.4311, 0.2028], ["Si", 0.8293, 0.0629, 0.6943], ["N", 0.4632, 0.7651, 0.4854], ["N", 0.1235, 0.1945, 0.6024], ["Al", 0.0356, 0.4732, 0.2529], ["N", 0.442, 0.4921, 0.9877], ["Si", 0.3191, 0.5814, 0.0062], ["N", 0.6503, 0.0032, 0.2709], ["N", 0.5046, 0.1818, 0.8096], ["Si", 0.2283, 0.285, 0.5623], ["Si", 0.9821, 0.931, 0.6729], ["N", 0.1466, 0.2078, 0.0164], ["N", 0.092, 0.6188, 0.2363], ["N", 0.8444, 0.5861, 0.9192], ["N", 0.1427, 0.3756, 0.203], ["N", 0.4972, 0.8938, 0.1304], ["Si", 0.4767, 0.7249, 0.3556], ["N", 0.2005, 0.1519, 0.2481], ["Si", 0.23, 0.8761, 0.6795], ["N", 0.7078, 0.2173, 0.9189], ["Si", 0.6645, 0.73, 0.1495], ["Si", 0.9458, 0.6884, 0.9068], ["N", 0.3237, 0.312, 0.6822], ["N", 0.6476, 0.2685, 0.6279], ["Si", 0.1092, 0.5616, 0.8851], ["Si", 0.5748, 0.1593, 0.6794], ["N", 0.1221, 0.9734, 0.6764], ["N", 0.3176, 0.9794, 0.9903], ["N", 0.5415, 0.5886, 0.3651], ["N", 0.9448, 0.1776, 0.2353], ["N", 0.3421, 0.4226, 0.3321], ["N", 0.2882, 0.5578, 0.1419], ["N", 0.9745, 0.4479, 0.3961], ["N", 0.9266, 0.5112, 0.1331], ["N", 0.9655, 0.3754, 0.6222], ["Si", 0.96, 0.6591, 0.6624], ["Si", 0.6829, 0.2975, 0.0487], ["N", 0.7764, 0.5982, 0.432], ["Si", 0.2342, 0.8656, 0.9408], ["Al", 0.8638, 0.8734, 0.5098], ["Al", 0.2412, 0.6544, 0.2617], ["N", 0.4408, 0.1256, 0.6235], ["Si", 0.0077, 0.2554, 0.679], ["N", 0.4502, 0.1753, 0.314]]}, "structure_after_r2scan": {"lattice_angstrom": [[11.721, 0.054, -0.094], [0.054, 11.806, 0.034], [-0.094, 0.034, 12.009]], "sites_fractional": [["N", 0.2527, 0.5686, 0.8716], ["N", 0.7981, 0.3997, 0.276], ["Si", 0.68, 0.6338, 0.3377], ["N", 0.3091, 0.2396, 0.451], ["N", 0.064, 0.4262, 0.9055], ["Si", 0.737, 0.5534, 0.5646], ["N", 0.3842, 0.4903, 0.5421], ["Si", 0.4515, 0.9793, 0.0333], ["Si", 0.575, 0.1737, 0.932], ["N", 0.9507, 0.801, 0.6198], ["N", 0.1154, 0.9489, 0.9407], ["Si", 0.152, 0.1115, 0.7229], ["Al", 0.7853, 0.2391, 0.277], ["Si", 0.0252, 0.6397, 0.1263], ["N", 0.7429, 0.2109, 0.1371], ["N", 0.6864, 0.1979, 0.3916], ["Si", 0.5297, 0.5771, 0.7197], ["Si", 0.5144, 0.5074, 0.4795], ["N", 0.3267, 0.7393, 0.9977], ["Si", 0.4162, 0.3088, 0.3771], ["N", 0.744, 0.6208, 0.211], ["N", 0.7916, 0.3993, 0.7911], ["Si", 0.7883, 0.4937, 0.1635], ["N", 0.5731, 0.0504, 0.0126], ["Si", 0.8196, 0.2747, 0.8547], ["N", 0.1749, 0.4082, 0.5209], ["N", 0.2253, 0.768, 0.5855], ["N", 0.8978, 0.0123, 0.5841], ["N", 0.676, 0.0431, 0.6732], ["Si", 0.6297, 0.9653, 0.1345], ["N", 0.0697, 0.2053, 0.8019], ["N", 0.76, 0.4045, 0.5112], ["N", 0.5336, 0.0225, 0.4703], ["Al", 0.2077, 0.0784, 0.9424], ["N", 0.86, 0.204, 0.7242], ["N", 0.2965, 0.0124, 0.4306], ["Al", 0.1751, 0.9243, 0.4009], ["Si", 0.3765, 0.1794, 0.7413], ["Si", 0.2728, 0.4836, 0.4481], ["Si", 0.8358, 0.4611, 0.3999], ["N", 0.9194, 0.2773, 0.9679], ["Si", 0.7147, 0.8845, 0.3466], ["N", 0.8163, 0.5985, 0.6751], ["Si", 0.6515, 0.3004, 0.4877], ["Al", 0.5891, 0.5563, 0.9862], ["N", 0.3232, 0.329, 0.1238], ["Si", 0.1368, 0.689, 0.4996], ["Al", 0.9294, 0.46, 0.981], ["Si", 0.3841, 0.7679, 0.5924], ["N", 0.4315, 0.6847, 0.7097], ["Si", 0.0375, 0.4543, 0.527], ["N", 0.0622, 0.9758, 0.3016], ["Si", 0.7652, 0.5395, 0.8065], ["Si", 0.8757, 0.8647, 0.0788], ["Al", 0.3281, 0.6951, 0.8217], ["N", 0.621, 0.5685, 0.8303], ["Al", 0.7999, 0.3364, 0.6501], ["N", 0.7087, 0.876, 0.4925], ["N", 0.0527, 0.6387, 0.9892], ["N", 0.5667, 0.6834, 0.0701], ["Si", 0.3965, 0.4308, 0.6723], ["N", 0.9673, 0.7765, 0.1684], ["N", 0.6994, 0.4453, 0.058], ["N", 0.0213, 0.6487, 0.7887], ["N", 0.3699, 0.9108, 0.6341], ["N", 0.9087, 0.007, 0.0455], ["Si", 0.429, 0.3699, 0.0456], ["Si", 0.0629, 0.2828, 0.9221], ["Si", 0.9896, 0.8442, 0.2965], ["Al", 0.8799, 0.1597, 0.0815], ["N", 0.8611, 0.8645, 0.3548], ["N", 0.5337, 0.2805, 0.0229], ["Si", 0.5775, 0.1042, 0.3546], ["Si", 0.1977, 0.2532, 0.1393], ["N", 0.6273, 0.7707, 0.3002], ["N", 0.2723, 0.1077, 0.8008], ["N", 0.0362, 0.5995, 0.5584], ["N", 0.5341, 0.3682, 0.4351], ["N", 0.2496, 0.823, 0.8092], ["Si", 0.4023, 0.0133, 0.5391], ["Si", 0.0609, 0.1094, 0.2608], ["N", 0.5969, 0.5514, 0.5933], ["N", 0.1037, 0.7852, 0.383], ["N", 0.9053, 0.8184, 0.9463], ["N", 0.7346, 0.8592, 0.1184], ["Si", 0.9695, 0.9493, 0.9231], ["Si", 0.6388, 0.9748, 0.5546], ["Al", 0.4347, 0.756, 0.1175], ["Si", 0.3083, 0.1334, 0.3527], ["N", 0.9161, 0.9863, 0.7923], ["N", 0.3768, 0.7364, 0.2579], ["N", 0.2229, 0.6099, 0.4202], ["Si", 0.2568, 0.4343, 0.205], ["Si", 0.8284, 0.0628, 0.6971], ["N", 0.4596, 0.7668, 0.4819], ["N", 0.1235, 0.1934, 0.6048], ["Al", 0.9884, 0.387, 0.2508], ["N", 0.4337, 0.5038, 0.0068], ["Si", 0.3074, 0.5897, 0.0052], ["N", 0.6524, 0.0043, 0.2732], ["N", 0.508, 0.1817, 0.8081], ["Si", 0.229, 0.2817, 0.5616], ["Si", 0.9831, 0.9312, 0.6745], ["N", 0.1499, 0.2049, 0.0144], ["N", 0.1576, 0.6279, 0.1855], ["N", 0.8416, 0.5836, 0.9192], ["N", 0.1315, 0.364, 0.2028], ["N", 0.4993, 0.8973, 0.1333], ["Si", 0.4808, 0.7244, 0.3561], ["N", 0.2027, 0.1467, 0.2447], ["Si", 0.2333, 0.8785, 0.682], ["N", 0.7087, 0.2222, 0.9224], ["Si", 0.6678, 0.7324, 0.1533], ["Si", 0.9422, 0.6865, 0.9057], ["N", 0.3232, 0.3088, 0.681], ["N", 0.6455, 0.2672, 0.624], ["Si", 0.1089, 0.5605, 0.8774], ["Si", 0.5745, 0.158, 0.6787], ["N", 0.1229, 0.9743, 0.677], ["N", 0.3209, 0.9792, 0.9905], ["N", 0.5457, 0.5882, 0.3664], ["N", 0.9522, 0.2015, 0.2349], ["N", 0.334, 0.4267, 0.3282], ["N", 0.242, 0.5566, 0.1286], ["N", 0.9768, 0.4404, 0.3971], ["N", 0.9362, 0.5061, 0.1354], ["N", 0.9634, 0.3742, 0.6218], ["Si", 0.9558, 0.6604, 0.6612], ["Si", 0.6806, 0.302, 0.0482], ["N", 0.7802, 0.5975, 0.4346], ["Si", 0.2399, 0.8637, 0.9416], ["Al", 0.864, 0.8786, 0.51], ["Al", 0.2344, 0.6956, 0.2972], ["N", 0.4389, 0.124, 0.6256], ["Si", 0.0071, 0.2544, 0.6798], ["N", 0.449, 0.1757, 0.3117]]}, "run_times": ["r²SCAN and HSE06 on the channel's crystal in our DFT code (4 atoms): 11 s on 16 vCPUs (Intel Xeon).", "melt, quench and vibrations of the glass with PET-MAD, 6 runs (136 atoms): 3,605 to 3,691 s each on 4 vCPUs (AMD EPYC).", "r²SCAN relaxation of the glass in our DFT code, 5 runs (136 atoms): 85 to 642 s each on 16 vCPUs (AMD EPYC, Intel Xeon).", "levels of the glass in our DFT code, once with HSE06 and twice with dielectric-dependent PBE0, 5 runs (136 atoms): 170 to 253 s each on 16 vCPUs (AMD EPYC).", "r²SCAN relaxation of the glass in our DFT code, with no result: 170 s on 16 vCPUs (AMD EPYC).", "melt and quench of the insulator on the channel with PET-MAD, 10 runs (319 atoms): 1,586 to 2,080 s each on 16 vCPUs (AMD EPYC).", "r²SCAN relaxation of the stack in our DFT code, 10 runs (409 atoms): 298 to 858 s each on 16 vCPUs (Intel Xeon)."]}